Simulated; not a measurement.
{"formula": "BaAgSF", "space_group": "P4/nmm", "property": "point defect", "of": {"defect": "Ag vacancy"}, "method": {"name": "r²SCAN supercell at one k-point, searched from several starting structures in PBEsol, corrected for its size, and set against HSE06's band edges", "program": "VASP 6.6.1, with our DFT code for the band edges and the permittivity, and pydefect 0.10.1 for the correction"}, "notes": ["Charges from +1 to −1 were calculated, in a supercell of 48 atoms whose images lie 9.5 Å apart. There, at one mean-value k-point, away from Γ, VASP relaxed six defect structures with PBEsol, and then, with r²SCAN, the best at each charge that the defect held. A relaxation stops, often at its first step in the second functional, once it is predicted to gain under 4 meV more in the first or 8 meV in the second, and that gain is counted. One that runs out of steps may have up to 50 meV left. The size correction (after Kumagai and Oba) uses a static permittivity of 12.3 to 17.7 by axis.", "The remaining notes are on the crystal's structure and ground state.", "r²SCAN puts Cu's and Ag's filled d levels too high, so such a compound's gap is typically 0.6 to 1.1 eV too narrow, and can close."], "caution": "Some of these results are doubtful; see the notes after them.", "structure": {"origin_choice": 2, "cell": {"a": 4.245, "c": 9.37}, "sites": [["Ag", "2a", 0.75, 0.25, 0], ["Ba", "2c", 0.25, 0.25, 0.3339], ["S", "2c", 0.25, 0.25, 0.8239], ["F", "2b", 0.75, 0.25, 0.5]], "relaxed_in": "r²SCAN", "starting_structure": "a calculated one from the Materials Project"}, "values": {"host_band_gap_eV": 2.52, "stable_charges": [0, -1], "transition_levels": [{"charges": "0/-1", "above_valence_band_eV": 0.07, "below_conduction_band_eV": 2.45, "kind": "shallow acceptor"}], "formation_energy_with_fermi_level_at_valence_band_top_eV": {"0": 1.09, "-1": 1.16}, "formation_energy_with_fermi_level_in_mid_gap_eV": -0.1, "growth_for_these_energies": {"favours_the_defect": "most", "chemical_potentials_from_elements_at_0_K_eV": {"Ag": -0.27}, "in_equilibrium_with": ["solid BaSF"]}, "opposite_growth": {"chemical_potentials_from_elements_at_0_K_eV": {"Ag": 0.0}, "in_equilibrium_with": ["elemental Ag"], "adds_to_formation_energy_eV": 0.27}}, "ground_state": {"method": "r²SCAN", "program": "our DFT code", "energy_above_hull_meV_per_atom": 0, "magnetic_order": "none"}, "notes_on_the_results": {"notes": ["Aligned by the mean electrostatic potential, HSE06's valence-band top lies 0.47 eV below r²SCAN's, and its conduction-band bottom 0.18 eV above r²SCAN's, whose gap is 1.87 eV with the supercell's settings. Unless it is said below, a deep level stays put while those edges move, so its depth changes by that edge's shift.", "The level (0/−1) is shallow: no deeper state of its hole was found by a search that began in PBEsol, and a hydrogen-like model with a calculated band mass of 1.3 free-electron masses binds it by roughly 0.074 eV.", "At a charge of −1, its 4 nearest S (at first 2.69 Å away) move about 0.05 Å outwards, and its 4 nearest Ag (at first 3.00 Å away) move about 0.2 Å inwards.", "F₂ is taken as no richer than at 1000 K and 1 bar, and all else is at 0 K. With the Fermi level less than 1.36 eV below the conduction-band bottom its energy is below zero, so it would form until it had pushed the Fermi level back.", "HSE06 often makes so wide a gap too narrow, by a few tenths of an eV or, in the widest, by over 2 eV, so levels may lie further from one edge or both than is given, and one just inside the true gap may be missed. The edges' error also passes into the formation energies of charged states, and of those with a shallow or localised carrier."], "on_the_method": {"known_error": "This sort of defect wasn't checked systematically, but donors' levels deeper than 0.1 eV were 0.4 eV from measured ones on average, and anion vacancies' 0.6 eV; formation energies were 0.5 eV off for Schottky and Frenkel pairs, nearly all in halides, and a like calculation of neutral oxygen vacancies was 0.8 eV off."}}, "run_times": {"this_property": ["Our DFT code, r²SCAN single point (8 atoms, 64 k-points): 4 s on 4 vCPUs (Intel Xeon 6975P-C).", "Our DFT code, HSE06 single point (8 atoms, 64 k-points): 10 s on 16 vCPUs (AMD EPYC).", "Our DFT code, r²SCAN single point with band energies (8 atoms, 147 k-points, bands at 4 k-points): 12 s on 4 vCPUs (Intel Xeon Platinum 8259CL).", "Our DFT code, r²SCAN DFPT Γ-point phonons, permittivity and Born charges with their ground state (8 atoms, 100 k-points, further k-points of its own for the field's response): 27 s on 16 vCPUs (AMD EPYC).", "pydefect, finite-size charge corrections, 5 runs: 2 to 4 s each on 4 vCPUs (Intel Xeon), summing to 15 s.", "Its runs, timed or not, include those on the perfect crystal, and any on an element, but not those behind its hull of competing phases."]}}